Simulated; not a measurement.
{"formula": "Bi7Ta3O18", "space_group": "C2/m", "property": "relaxed structure and formation energy", "method": {"name": "r²SCAN", "program": "dft", "known_error": "On oxides and halides in our tests, it missed measured formation enthalpies by 0.07 eV per atom and volumes by 1% on average. Its competing phases and elements may have used any of our builds. Put on one zero, their energies agreed within 0.13 meV per atom in nine of ten, but about one magnetic run in fifty ended in another state."}, "notes": ["A learned potential took the relaxation's first steps, and DFT finished it. No distortion of lower symmetry was looked for, except any that an order of spins or orbitals brings, so the crystal may be unstable against one.", "The values with spin–orbit coupling rest on a further run, with no atom moved. All the others leave it out. In our tests on four compounds of Pb, formation energies lay 0.12 eV per atom below measured enthalpies on average without the coupling, and 0.03 below with it.", "The hull is built from a list of measured and predicted phases of these elements, in the same method. Most of those were relaxed by a learned potential and then loosely by DFT, which in a few left the potential's cell as it was.", "In our tests the cohesive energies of 22 transition metals missed by 0.4 eV per atom on average, and a compound carries its elements' errors in proportion.", "Without spin–orbit coupling, which lowers free atoms of Tl, Pb, Bi and Po, the cohesive energy is too high.", "A label such as Bi1 counts that element's sites, in the structure's order.", "The formation energy is relative to rhombohedral Bi, bcc Ta and O₂ molecules.", "With spin–orbit coupling a gap in r²SCAN is usually too narrow, so it needn't be nearer the real one than the gap without."], "caution": "Some of these results are doubtful; see the notes after them.", "structure": {"cell": {"a": 32.29, "b": 7.612, "c": 6.66, "beta": 93.68}, "sites": [["Bi", "4i", 0.0514, 0, 0.1481], ["Bi", "4i", 0.1467, 0, 0.8189], ["Bi", "4i", 0.2482, 0, 0.5236], ["Bi", "4i", 0.3387, 0, 0.1873], ["Bi", "4i", 0.4441, 0, 0.9041], ["Bi", "8j", 0.1454, 0.2476, 0.3386], ["Ta", "4e", 0.25, 0.25, 0], ["Ta", "8j", 0.0563, 0.2498, 0.6154], ["O", "4h", 0, 0.2228, 0.5], ["O", "4i", 0.0686, 0, 0.5549], ["O", "4i", 0.1159, 0, 0.1639], ["O", "4i", 0.1689, 0, 0.5078], ["O", "4i", 0.2652, 0, 0.9594], ["O", "4i", 0.3169, 0, 0.5115], ["O", "4i", 0.3811, 0, 0.9289], ["O", "4i", 0.4516, 0, 0.3316], ["O", "8j", 0.0515, 0.1981, 0.8923], ["O", "8j", 0.0719, 0.2887, 0.3142], ["O", "8j", 0.1191, 0.2904, 0.642], ["O", "8j", 0.1902, 0.2038, 0.921], ["O", "8j", 0.2396, 0.2012, 0.2851]], "relaxed_in": "r²SCAN", "before_relaxation": {"source": "a calculated one from the Materials Project", "space_group": "C2/m", "cell": {"a": 32.598, "b": 7.682, "c": 6.714, "beta": 93.73}, "sites": [["Bi", "4i", 0.0515, 0, 0.1519], ["Bi", "4i", 0.1467, 0, 0.8175], ["Bi", "4i", 0.248, 0, 0.5262], ["Bi", "4i", 0.3384, 0, 0.1887], ["Bi", "4i", 0.4437, 0, 0.9075], ["Bi", "8j", 0.1453, 0.2494, 0.3363], ["Ta", "4e", 0.25, 0.25, 0], ["Ta", "8j", 0.056, 0.2496, 0.6173], ["O", "4h", 0, 0.2206, 0.5], ["O", "4i", 0.0687, 0, 0.56], ["O", "4i", 0.1166, 0, 0.1553], ["O", "4i", 0.1707, 0, 0.5062], ["O", "4i", 0.2641, 0, 0.959], ["O", "4i", 0.3182, 0, 0.5177], ["O", "4i", 0.3795, 0, 0.9229], ["O", "4i", 0.4522, 0, 0.3307], ["O", "8j", 0.0499, 0.2002, 0.8938], ["O", "8j", 0.0714, 0.2872, 0.3144], ["O", "8j", 0.1186, 0.289, 0.6453], ["O", "8j", 0.1896, 0.2081, 0.9282], ["O", "8j", 0.2406, 0.2047, 0.2864]]}}, "values": {"formation_energy_eV_per_atom": -2.023, "energy_above_hull_meV_per_atom": 4, "cohesive_energy_eV_per_atom": 5.27, "band_gap_eV": 2.86, "gap_is_direct": false, "least_direct_gap_eV": 2.89, "density_g_per_cm3": 9.33, "volume_Å3_per_atom": 14.59, "magnetic_order": "none", "formation_energy_with_spin_orbit_eV_per_atom": -1.902, "band_gap_with_spin_orbit_eV": 2.55, "least_direct_gap_with_spin_orbit_eV": 2.57, "dimensions_of_bonding": 3, "is_polar": false, "nearest_neighbours_Å": {"Ta–O": 1.9, "Bi–O": 2.05}, "neighbours": {"Bi1 and Bi6": "6 O at 2.08 to 2.73 Å [more O from 3.11 Å]", "Bi2": "7 O (3 at 2.17 to 2.24, 3 at 2.56 to 2.63 and 1 at 2.98 Å) [2 more O at 3.49 Å]", "Bi3": "7 O (3 at 2.21 to 2.23 and 4 at 2.56 to 2.92 Å)", "Bi4": "7 O at 2.27 to 2.73 Å [distorted BiO₇ pentagonal bipyramid]", "Bi5": "6 O (3 at 2.05 to 2.21 and 3 at 2.67 to 2.84 Å) [BiO₃ trigonal pyramid]", "Ta1 and Ta2": "6 O at 1.90 to 2.12 Å [TaO₆ octahedron, uneven bonds, angles 76 to 103°]", "O1": "2 Ta at 1.94 Å (168° apart)", "O2 and O5": "2 Ta at 1.99 Å (146° apart) and 2 Bi at 2.73 to 2.98 Å", "O3": "4 Bi (1 at 2.08, 2 at 2.38 and 1 at 2.56 Å)", "O4 and O6": "4 Bi at 2.23 to 2.56 Å", "O7": "4 Bi (1 at 2.05, 1 at 2.27 and 2 at 2.72 Å, the nearest two 135° apart)", "O8": "2 Ta at 1.96 Å (154° apart) and 1 Bi at 2.84 Å", "O9, O12 and O13": "1 Ta at 1.90 to 2.00 Å and 2 Bi (1 at 2.17 to 2.27 and 1 at 2.53 to 2.67 Å)", "O10": "1 Ta at 2.12 Å and 3 Bi (1 at 2.21, 1 at 2.39 and 1 at 2.53 Å)", "O11": "1 Ta at 2.05 Å and 3 Bi (1 at 2.27, 1 at 2.34 and 1 at 2.63 Å)"}, "shortest_distances_of_other_pairs_Å": {"Bi–Ta": 3.52, "Bi–Bi": 3.7, "Ta–Ta": 3.8}, "lowest_mixture_of_other_formulas": [{"formula": "Bi4Ta2O11", "space_group": "P-1", "share_of_atoms": 0.607, "formation_energy_eV_per_atom": -2.099, "structure_is_from": "the Materials Project"}, {"formula": "Bi3TaO7", "space_group": "P-1", "share_of_atoms": 0.393, "formation_energy_eV_per_atom": -1.916, "structure_is_by_analogy": true}], "energy_above_that_mixture_meV_per_atom": 4}, "measured": ["Measured on Bi7Ta3O18 (phase not stated): density 9.395 g/cm³ (from XRD lattice parameters).", "Measured: volume 14.47 Å³/atom (293 K, diffraction)."], "notes_on_the_results": {"notes": ["Through its 6 to 7 O, each Bi shares edges with 2 to 6 Bi and 1 to 2 Ta, and corners with 1 to 7 Bi and 0 to 2 Ta. Through its 6 O, Ta1 shares edges with 4 Bi, and corners with 4 Bi and 2 Ta (Ta–O–Ta 146°). Through its 6 O, Ta2 shares edges with 4 Bi, and corners with 3 Bi and 3 Ta (Ta–O–Ta 146 to 168°).", "Another structure of this formula, a measured one (COD 2003076) in space group P1, lies 1 meV per atom below the crystal, which counts as a tie, and has nearly the same volume.", "The relaxed crystal is itself among the listed phases, one from the Materials Project, and the Materials Project or the COD lists a sample in its space group.", "No moments survive from a start with parallel spins.", "The band gap is indirect, from Γ to a point near k = (1, 0.1, −0.5). The least direct gap lies at Γ. Here k is in the reciprocal axes of the conventional cell.", "Its band edges weren't searched for again with spin–orbit coupling, so its gap with that may be too wide.", "Without spin–orbit coupling, a wide gap in r²SCAN of an oxide of Bi is typically within about 10% of the measured edge of absorption."]}, "run_times": {"relaxation_and_ground_state": ["The learned potential PET-MAD, first guess at the structure, which DFT may not use (56 atoms): 21 s on 4 vCPUs (AMD EPYC).", "r²SCAN single point, 2 runs (56 atoms): 17 s (12 k-points, spin-polarised) and 24 s (48 k-points) on 16 vCPUs (AMD EPYC).", "r²SCAN single point (56 atoms, 9 k-points): 22 s on 4 vCPUs (AMD EPYC).", "r²SCAN relaxation (56 atoms, 12 k-points, 9 steps): 24 s on 16 vCPUs (AMD EPYC).", "r²SCAN single point with band energies, 3 runs (56 atoms, 12 k-points): from 16 s (bands at 18 k-points) to 36 s (bands at 36 k-points) on 16 vCPUs (AMD EPYC), summing to 69 s.", "r²SCAN+SOC single point with band energies (56 atoms, 9 k-points, bands at 12 k-points): 51 s on 16 vCPUs (AMD EPYC).", "Together these used 52 vCPU-minutes."]}}